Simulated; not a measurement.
{"formula": "Ca3Mg4Si4", "space_group": "Immm", "property": "Bader charges", "method": {"name": "r²SCAN, with Bader's analysis of the density", "program": "our DFT code", "known_error": "In our tests on over 100 crystals, our DFT code's and VASP's mean charges of an element differed by 0.01 e in the median, and by about 0.3 e at most, in perchlorates, where our DFT code's match a calculation with all the electrons."}, "notes": ["Sites are numbered by element in the order of the structure's list, and are given only where an element's atoms differ by 0.05 e or more.", "A Bader charge is not an oxidation state: in a salt it's usually smaller, and in an alloy it also counts how the atoms share the space.", "Our own script averages the atoms' charges, and gives any maximum of the density on a bond between two like atoms of a non-metal or metalloid to those atoms.", "Electrons between the atoms, as in an electride, count as an atom's unless the density has a maximum there."], "values": {"mean_charges_e": {"Ca": 1.35, "Mg": 1.5, "Si": -2.51}, "charges_of_unlike_sites_e": {"Ca1": 1.42, "Ca2": 1.32, "Si1": -2.04, "Si2": -2.99}, "mean_basin_volumes_Å3": {"Ca": 14.9, "Mg": 7.2, "Si": 41.8}}, "structure": {"cell": {"a": 4.481, "b": 7.244, "c": 14.842}, "sites": [["Ca", "2a", 0, 0, 0], ["Ca", "4j", 0.5, 0, 0.3851], ["Mg", "8l", 0, 0.2976, 0.3285], ["Si", "4h", 0, 0.1711, 0.5], ["Si", "4i", 0, 0, 0.216]], "relaxed_in": "r²SCAN", "starting_structure": "a calculated one from the Alexandria database"}, "ground_state": {"method": "r²SCAN", "program": "our DFT code", "energy_above_hull_meV_per_atom": 16, "magnetic_order": "none"}, "run_times": {"this_property": ["Our DFT code, r²SCAN single point with Bader charges (11 atoms, 432 k-points): 8 s on 16 vCPUs (AMD EPYC)."]}}